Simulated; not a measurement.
{"subject": "Diffusion of Cu as an interstitial, at charge +1, along the Σ3 (112)[1-10] symmetric tilt boundary of Si (diamond)", "series": ["Interstitials diffusing along the Σ3 (112)[1-10] symmetric tilt boundary of Si (diamond), in which the moving element or its charge changes", "Diffusion of Cu as an interstitial, at charge +1, along grain boundaries of Si (diamond), in which the boundary changes"], "method": "Plane-wave PAW r²SCAN in our DFT code, at a cutoff of 450 eV, with no spin–orbit coupling, zero-point energy, tunnelling or entropy. The periodic cell has 224 sites and one defect, 10.2 Å from its images. Its size is fixed, as are the atoms at its second boundary, 15.9 Å away. The perfect crystal's cell has 216 sites, and meshes that are about as dense. A learned potential proposed the defect's forms and the hops between them, some of several atoms at once, within about 4.5 Å of the boundary. An optimiser of ours then relaxed on r²SCAN's forces the forms that might be lowest, and the forms and saddles of the lowest routes, aiming at 0.03 eV/Å, on 3 k-points and with a Gaussian smearing of 0.01 eV. Those runs had no spin. Hops in which atoms pass from site to site in a ring round the cell were left out. Each relaxed hop was traced from end to end, in steps that move no atom by more than about 0.7 Å, so a short one may have no points but its ends and its top. No frequencies were calculated. Each energy is a single point on 3 k-points, with a search for lower electronic states, extrapolated from a smearing of 0.01 eV. In the hybrids that search is the program's lighter one. The other methods are such single points on r²SCAN's deciding structures, on 3 k-points, scaled to their own volume of Si: HSE06 (360 eV, lengths × 0.999), DD-PBE0 (360 eV, lengths × 1.0024) and PBEsol (360 eV, lengths × 0.9978). Lengths, charges and moments are r²SCAN's. DD-PBE0 is a dielectric-dependent hybrid, whose share of exact exchange, 0.085, is one over r²SCAN's electronic permittivity of the host. The cell's charge is fixed, on a uniform background, with no correction for its images. Levels are means over the k-points, counted from the perfect crystal's valence edge. One with little share near the defect is the host's. The cell's charge bends the bands, and so shifts them by tenths of an eV or more. A route is a chain of hops that carries Cu on without end, at least partly along the named direction, and its migration barrier is its highest point over that defect's lowest form. Each migration barrier counts from the lowest state in its own cell, so where the boundary binds the mover it can have a higher one than the crystal and still carry more.", "known_errors": "In random cases with a gap, a second search, twice as hard and on another potential, changed the easiest direction's value by 0.14 eV on average (10% of the mean value), and by over 0.1 eV in 2 of 12, and the other direction's by 0.05 eV on average (3% of the mean value), and by over 0.1 eV in 1 of 10. In tests, mostly of metals' grain boundaries, a new search in a cell of about twice the area changed the easiest direction's value by 0.15 eV on average (8% of the mean value), and by over 0.1 eV in 7 of 12, and the other direction's by 0.13 eV on average (6% of the mean value), and by over 0.1 eV in 3 of 11. One ordered boundary or interface at 0 K isn't a real one, which is more disordered and has many routes.", "lab_check": "Too few measurements could be compared to pass or fail our migration barriers in semiconductors. The mean error of r²SCAN was 1.39 eV for 5 activation energies of guests in polycrystalline Si, two of them of one guest (51% of their size, with 4 of ours too low). A dopant's measured one includes the cost of forming the defect that carries it, which a migration barrier doesn't. Counted instead from the dopant on its site, as we did only afterwards, As's two values are 30 and 33% too low.", "clean_boundary": {"method": "r²SCAN", "crystal": "diamond", "sigma": 3, "disorientation_deg": 60.0, "energy_J_m2": 0.426, "excess_volume_A": 0.39, "work_of_separation_J_m2": 2.94, "roomiest_hole_radius_A": 3.09, "roomiest_hole_radius_in_the_bulk_A": 2.36, "repeat_in_coincidence_cells": 2, "found_by": "A search of 14,208 trials on interatomic potentials, ranked by the learned PET-MAD, varied the grains' slide, the boundary's number of atoms and its repeat, at the crystal's composition. r²SCAN relaxed the lowest candidates, and this is the lowest of those that ended soundly, or the simplest that ties with it.", "potential's_drop_across_each_grain_of_this_cell_V": 0.13}, "gap_of_the_perfect_crystal_eV": {"r²SCAN": 0.77, "HSE06": 1.14, "DD-PBE0": 0.99, "PBEsol": 0.47}, "in_the_perfect_crystal": [{"defect": "Cu as an interstitial", "searched": {"PET-MAD": {"starts": 59, "forms": 4, "paths": 26}, "r²SCAN": {"forms": 2, "paths": 1}}, "forms": [{"form": "A", "Cu": {"neighbours_A": {"Si": [2.43, 2.43, 2.43, 2.43, 2.74, 2.74, 2.74, 2.74, 2.74, 2.74]}, "next_atom_beyond_those_A": 4.52, "Voronoi_volume_A3": 15.2, "Bader_charge_e": 0.21}, "levels": {"r²SCAN": {"highest_filled": {"eV": -0.16, "share_near_the_defect": 0.04}, "lowest_empty": {"eV": 0.75, "share_near_the_defect": 0.26}}, "HSE06": {"highest_filled": {"eV": -0.16, "share_near_the_defect": 0.04}, "lowest_empty": {"eV": 1.17, "share_near_the_defect": 0.23}}}, "over_the_lowest_form_eV": {"r²SCAN": 0.0}}], "main_hops": [{"hop": 1, "between_forms": ["A", "A"], "atoms_that_move_A": [["Cu", 2.36]], "Cu_at_the_top": {"neighbours_A": {"Si": [2.35, 2.35, 2.35, 2.36, 2.36, 2.36]}, "next_atom_beyond_those_A": 3.51, "Voronoi_volume_A3": 15.9, "Bader_charge_e": -0.02}, "levels": {"r²SCAN": {"highest_filled": {"eV": -0.15, "share_near_the_defect": 0.07}, "lowest_empty": {"eV": 0.88, "share_near_the_defect": 0.19}}, "HSE06": {"highest_filled": {"eV": -0.15, "share_near_the_defect": 0.07}, "lowest_empty": {"eV": 1.25, "share_near_the_defect": 0.18}}}, "top_over_its_two_ends_eV": {"r²SCAN": [0.07, 0.07]}, "top_over_the_lowest_form_eV": {"r²SCAN": 0.07}}], "lowest_route_in_any_direction": {"hops_in_a_repeat": 2, "repeat_A": 3.85, "highest_hop": 1, "migration_barrier_eV": {"r²SCAN": 0.07, "HSE06": 0.15, "DD-PBE0": 0.12, "PBEsol": 0.13}}}], "at_the_boundary": [{"defect": "Cu as an interstitial", "searched": {"PET-MAD": {"starts": 242, "forms": 70, "paths": 350}, "r²SCAN": {"forms": 38, "paths": 12, "further_tops_looked_at": 53}}, "forms": [{"form": "A", "Cu": {"height_A": 0.2, "neighbours_A": {"Si": [2.32, 2.33, 2.45, 2.47, 2.48, 2.49]}, "next_atom_beyond_those_A": 3.76, "Voronoi_volume_A3": 22.0}, "levels": {"r²SCAN": {"highest_filled": {"eV": -0.35, "share_near_the_defect": 0.01}, "lowest_empty": {"eV": 0.83, "share_near_the_defect": 0.35}}, "HSE06": {"highest_filled": {"eV": -0.35, "share_near_the_defect": 0.01}, "lowest_empty": {"eV": 1.22, "share_near_the_defect": 0.33}}}, "over_the_lowest_form_eV": {"r²SCAN": 0.0}}, {"form": "B", "Cu": {"height_A": 2.99, "neighbours_A": {"Si": [2.35, 2.35, 2.38, 2.38, 2.43, 2.61]}, "next_atom_beyond_those_A": 3.44, "Voronoi_volume_A3": 19.3}, "levels": {"r²SCAN": {"highest_filled": {"eV": -0.3, "share_near_the_defect": 0.0}, "lowest_empty": {"eV": 0.85, "share_near_the_defect": 0.29}}}, "over_the_lowest_form_eV": {"r²SCAN": 0.42}}, {"form": "C", "Cu": {"height_A": 2.09, "neighbours_A": {"Si": [2.33, 2.35, 2.36, 2.4, 2.42, 2.42]}, "next_atom_beyond_those_A": 3.38, "Voronoi_volume_A3": 18.0}, "levels": {"r²SCAN": {"highest_filled": {"eV": -0.33, "share_near_the_defect": 0.0}, "lowest_empty": {"eV": 0.86, "share_near_the_defect": 0.27}}}, "over_the_lowest_form_eV": {"r²SCAN": 0.5}}, {"form": "D", "Cu": {"height_A": 1.93, "neighbours_A": {"Si": [2.26, 2.27, 2.47, 2.48, 2.5, 2.58, 2.58, 2.59]}, "next_atom_beyond_those_A": 4.03, "Voronoi_volume_A3": 15.4}, "levels": {"r²SCAN": {"highest_filled": {"eV": -0.32, "share_near_the_defect": 0.01}, "lowest_empty": {"eV": 1.0, "share_near_the_defect": 0.16}}}, "over_the_lowest_form_eV": {"r²SCAN": 0.54}}, {"form": "E", "Cu": {"height_A": 3.55, "neighbours_A": {"Si": [2.32, 2.34, 2.35, 2.35, 2.44, 2.45]}, "next_atom_beyond_those_A": 3.33, "Voronoi_volume_A3": 17.8}, "levels": {"r²SCAN": {"highest_filled": {"eV": -0.3, "share_near_the_defect": 0.0}, "lowest_empty": {"eV": 0.82, "share_near_the_defect": 0.27}}}, "over_the_lowest_form_eV": {"r²SCAN": 0.57}}, {"form": "F", "Cu": {"height_A": 3.93, "neighbours_A": {"Si": [2.39, 2.4, 2.44, 2.49, 2.6, 2.67, 2.68, 2.79, 2.8, 3.03]}, "next_atom_beyond_those_A": 4.34, "Voronoi_volume_A3": 15.3}, "levels": {"r²SCAN": {"highest_filled": {"eV": -0.29, "share_near_the_defect": 0.01}, "lowest_empty": {"eV": 0.81, "share_near_the_defect": 0.34}}}, "over_the_lowest_form_eV": {"r²SCAN": 0.57}}, {"form": "G", "Cu": {"height_A": 4.84, "neighbours_A": {"Si": [2.4, 2.42, 2.42, 2.52, 2.62, 2.64, 2.66, 2.69, 2.9, 2.92]}, "next_atom_beyond_those_A": 4.37, "Voronoi_volume_A3": 15.1}, "levels": {"r²SCAN": {"highest_filled": {"eV": -0.3, "share_near_the_defect": 0.01}, "lowest_empty": {"eV": 0.77, "share_near_the_defect": 0.34}}}, "over_the_lowest_form_eV": {"r²SCAN": 0.57}}, {"form": "H", "Cu": {"height_A": 3.91, "neighbours_A": {"Si": [2.39, 2.4, 2.45, 2.49, 2.61, 2.67, 2.67, 2.78, 2.8, 3.02]}, "next_atom_beyond_those_A": 4.36, "Voronoi_volume_A3": 15.2}, "levels": {"r²SCAN": {"highest_filled": {"eV": -0.29, "share_near_the_defect": 0.01}, "lowest_empty": {"eV": 0.81, "share_near_the_defect": 0.33}}}, "over_the_lowest_form_eV": {"r²SCAN": 0.58}}, {"form": "I", "Cu": {"height_A": 2.43, "neighbours_A": {"Si": [2.32, 2.35, 2.36, 2.36, 2.41, 2.45]}, "next_atom_beyond_those_A": 3.16, "Voronoi_volume_A3": 16.3}, "levels": {"r²SCAN": {"highest_filled": {"eV": -0.32, "share_near_the_defect": 0.01}, "lowest_empty": {"eV": 0.82, "share_near_the_defect": 0.28}}}, "over_the_lowest_form_eV": {"r²SCAN": 0.59}}, {"form": "J", "Cu": {"height_A": 4.01, "neighbours_A": {"Si": [2.38, 2.4, 2.41, 2.49, 2.64, 2.66, 2.69, 2.76, 2.88, 2.89]}, "next_atom_beyond_those_A": 4.21, "Voronoi_volume_A3": 15.2}, "levels": {"r²SCAN": {"highest_filled": {"eV": -0.3, "share_near_the_defect": 0.01}, "lowest_empty": {"eV": 0.75, "share_near_the_defect": 0.34}}}, "over_the_lowest_form_eV": {"r²SCAN": 0.64}}], "main_hops": [{"hop": 1, "between_forms": ["H", "B"], "atoms_that_move_A": [["Cu", 3.27]], "Cu_at_the_top": {"height_A": 3.74, "neighbours_A": {"Si": [2.35, 2.36, 2.37, 2.53, 2.55, 2.68, 2.69, 2.93, 2.97, 3.04]}, "next_atom_beyond_those_A": 4.23, "Voronoi_volume_A3": 15.7}, "levels": {"r²SCAN": {"highest_filled": {"eV": -0.29, "share_near_the_defect": 0.01}, "lowest_empty": {"eV": 0.77, "share_near_the_defect": 0.39}}}, "top_over_its_two_ends_eV": {"r²SCAN": [0.08, 0.23]}, "top_over_the_lowest_form_eV": {"r²SCAN": 0.66}}, {"hop": 2, "between_forms": ["F", "J"], "atoms_that_move_A": [["Cu", 2.36]], "Cu_at_the_top": {"height_A": 3.89, "neighbours_A": {"Si": [2.34, 2.35, 2.35, 2.51, 2.52, 2.56, 2.79]}, "next_atom_beyond_those_A": 3.01, "Voronoi_volume_A3": 15.4}, "levels": {"r²SCAN": {"highest_filled": {"eV": -0.29, "share_near_the_defect": 0.01}, "lowest_empty": {"eV": 0.79, "share_near_the_defect": 0.39}}}, "top_over_its_two_ends_eV": {"r²SCAN": [0.09, 0.02]}, "top_over_the_lowest_form_eV": {"r²SCAN": 0.66}}, {"hop": 3, "between_forms": ["I", "F"], "atoms_that_move_A": [["Cu", 1.59]], "Cu_at_the_top": {"height_A": 3.35, "neighbours_A": {"Si": [2.34, 2.34, 2.35, 2.45, 2.51, 2.6]}, "next_atom_beyond_those_A": 2.9, "Voronoi_volume_A3": 15.7}, "levels": {"r²SCAN": {"highest_filled": {"eV": -0.3, "share_near_the_defect": 0.01}, "lowest_empty": {"eV": 0.84, "share_near_the_defect": 0.33}}}, "top_over_its_two_ends_eV": {"r²SCAN": [0.07, 0.09]}, "top_over_the_lowest_form_eV": {"r²SCAN": 0.66}}, {"hop": 4, "between_forms": ["G", "F"], "atoms_that_move_A": [["Cu", 2.46]], "Cu_at_the_top": {"height_A": 4.35, "neighbours_A": {"Si": [2.31, 2.33, 2.35, 2.36, 2.37, 2.45]}, "next_atom_beyond_those_A": 3.45, "Voronoi_volume_A3": 15.9}, "levels": {"r²SCAN": {"highest_filled": {"eV": -0.3, "share_near_the_defect": 0.01}, "lowest_empty": {"eV": 0.91, "share_near_the_defect": 0.29}}, "HSE06": {"highest_filled": {"eV": -0.29, "share_near_the_defect": 0.01}, "lowest_empty": {"eV": 1.29, "share_near_the_defect": 0.27}}}, "top_over_its_two_ends_eV": {"r²SCAN": [0.12, 0.12]}, "top_over_the_lowest_form_eV": {"r²SCAN": 0.7}}, {"hop": 5, "between_forms": ["G", "H"], "atoms_that_move_A": [["Cu", 2.49]], "Cu_at_the_top": {"height_A": 4.35, "neighbours_A": {"Si": [2.31, 2.33, 2.34, 2.36, 2.36, 2.44]}, "next_atom_beyond_those_A": 3.47, "Voronoi_volume_A3": 15.9}, "levels": {"r²SCAN": {"highest_filled": {"eV": -0.3, "share_near_the_defect": 0.01}, "lowest_empty": {"eV": 0.92, "share_near_the_defect": 0.29}}, "HSE06": {"highest_filled": {"eV": -0.29, "share_near_the_defect": 0.01}, "lowest_empty": {"eV": 1.3, "share_near_the_defect": 0.27}}}, "top_over_its_two_ends_eV": {"r²SCAN": [0.14, 0.14]}, "top_over_the_lowest_form_eV": {"r²SCAN": 0.72}}, {"hop": 6, "between_forms": ["I", "D"], "atoms_that_move_A": [["Cu", 2.61]], "Cu_at_the_top": {"height_A": 1.08, "neighbours_A": {"Si": [2.39, 2.41, 2.45, 2.55, 2.71, 2.74, 2.83, 2.85]}, "next_atom_beyond_those_A": 3.08, "Voronoi_volume_A3": 15.8}, "levels": {"r²SCAN": {"highest_filled": {"eV": -0.34, "share_near_the_defect": 0.01}, "lowest_empty": {"eV": 0.63, "share_near_the_defect": 0.43}}}, "top_over_its_two_ends_eV": {"r²SCAN": [0.15, 0.2]}, "top_over_the_lowest_form_eV": {"r²SCAN": 0.74}}, {"hop": 7, "between_forms": ["E", "C"], "atoms_that_move_A": [["Cu", 1.88]], "Cu_at_the_top": {"height_A": 2.55, "neighbours_A": {"Si": [2.35, 2.4, 2.54, 2.66, 2.74, 2.8, 2.84]}, "next_atom_beyond_those_A": 3.0, "Voronoi_volume_A3": 19.0}, "levels": {"r²SCAN": {"highest_filled": {"eV": -0.31, "share_near_the_defect": 0.0}, "lowest_empty": {"eV": 0.56, "share_near_the_defect": 0.4}}, "HSE06": {"highest_filled": {"eV": -0.3, "share_near_the_defect": 0.0}, "lowest_empty": {"eV": 0.97, "share_near_the_defect": 0.39}}}, "top_over_its_two_ends_eV": {"r²SCAN": [0.21, 0.27]}, "top_over_the_lowest_form_eV": {"r²SCAN": 0.77}}, {"hop": 8, "between_forms": ["E", "B"], "atoms_that_move_A": [["Cu", 2.88]], "Cu_at_the_top": {"height_A": 2.6, "neighbours_A": {"Si": [2.41, 2.44, 2.5]}, "next_atom_beyond_those_A": 2.84, "Voronoi_volume_A3": 20.4}, "levels": {"r²SCAN": {"highest_filled": {"eV": -0.3, "share_near_the_defect": 0.01}, "lowest_empty": {"eV": 0.5, "share_near_the_defect": 0.44}}, "HSE06": {"highest_filled": {"eV": -0.3, "share_near_the_defect": 0.01}, "lowest_empty": {"eV": 0.9, "share_near_the_defect": 0.44}}}, "top_over_its_two_ends_eV": {"r²SCAN": [0.24, 0.38]}, "top_over_the_lowest_form_eV": {"r²SCAN": 0.8}}], "lowest_route_along_[1-10]": {"hops_in_a_repeat": 6, "repeat_A": {"[1-10]": 7.7, "[11-1]": 0.0}, "highest_hop": 5, "migration_barrier_eV": {"r²SCAN": 0.72, "HSE06": 0.65, "DD-PBE0": 0.7, "PBEsol": 0.65}}, "lowest_route_along_[11-1]": {"hops_in_a_repeat": 8, "repeat_A": {"[1-10]": 3.85, "[11-1]": 9.43}, "highest_hop": 8, "migration_barrier_eV": {"r²SCAN": 0.8, "HSE06": 0.65, "DD-PBE0": 0.7, "PBEsol": 0.73}}}], "result": {"in the perfect crystal": {"migration_barrier_eV": {"r²SCAN": 0.07, "HSE06": 0.15, "DD-PBE0": 0.12, "PBEsol": 0.13}}, "along [1-10]": {"migration_barrier_eV": {"r²SCAN": 0.72, "HSE06": 0.65, "DD-PBE0": 0.7, "PBEsol": 0.65}}, "along [11-1]": {"migration_barrier_eV": {"r²SCAN": 0.8, "HSE06": 0.65, "DD-PBE0": 0.7, "PBEsol": 0.73}}, "easiest_direction_less_the_perfect_crystal_eV": {"r²SCAN": 0.65, "HSE06": 0.5, "DD-PBE0": 0.58, "PBEsol": 0.52}, "agreement": "The methods agree on the sign. In r²SCAN, HSE06, DD-PBE0 and PBEsol the migration barrier is higher along the boundary. They span 0.15 eV, or 23% of the largest. A charged cell gives no segregation energy, so this doesn't say whether the boundary carries more or less than the crystal. A barrier can be higher only because the defect is bound.", "second_code": "On the same structures and the relaxations' k-points, r²SCAN gives the easiest route a migration barrier of 0.72 eV in our DFT code and 0.72 eV in VASP, 0% apart.", "log10_rates": {"about": "The common logarithm of (kT/h) exp(−E/kT), per second, with that migration barrier as E. The prefactor is assumed, and entropies and correlation are left out, so it may be off by a few powers of ten. It's for a defect that is already there.", "at_400_C": {"easiest direction": {"r²SCAN": 7.8, "HSE06": 8.3, "DD-PBE0": 7.9, "PBEsol": 8.3, "spread": 0.5}, "perfect crystal": {"r²SCAN": 12.6, "HSE06": 12.0, "DD-PBE0": 12.2, "PBEsol": 12.2, "spread": 0.6}}, "at_1000_C": {"easiest direction": {"r²SCAN": 10.6, "HSE06": 10.9, "DD-PBE0": 10.7, "PBEsol": 10.9, "spread": 0.3}, "perfect crystal": {"r²SCAN": 13.1, "HSE06": 12.8, "DD-PBE0": 12.9, "PBEsol": 12.9, "spread": 0.3}}}}, "structures": {"of": "Cu as an interstitial, at the boundary, relaxed in r²SCAN", "cell_A": [[11.549, 9.4297, 0.0], [-3.8497, 9.4297, 0.0], [0.0, 0.0, 31.8957]], "boundary_at_z_A": 15.95, "symbols": "Si Si Si Si Si Si Si Si Si Si Si Si Si Si Si Si Si Si Si Si Si Si Si Si Si Si Si Si Si Si Si Si Si Si Si Si Si Si Si Si Si Si Si Si Si Si Si Si Si Si Si Si Si Si Si Si Si Si Si Si Si Si Si Si Si Si Si Si Si Si Si Si Si Si Si Si Si Si Si Si Si Si Si Si Si Si Si Si Si Si Si Si Si Si Si Si Si Si Si Si Si Si Si Si Si Si Si Si Si Si Si Si Si Si Si Si Si Si Si Si Si Si Si Si Si Si Si Si Si Si Si Si Si Si Si Si Si Si Si Si Si Si Si Si Si Si Si Si Si Si Si Si Si Si Si Si Si Si Si Si Si Si Si Si Si Si Si Si Si Si Si Si Si Si Si Si Si Si Si Si Si Si Si Si Si Si Si Si Si Si Si Si Si Si Si Si Si Si Si Si Si Si Si Si Si Si Si Si Si Si Si Si Si Si Si Si Si Si Si Si Si Si Si Si Cu", "lowest_form_A": [[4.71, 0.81, 0.08], [1.07, 0.82, 0.08], [6.74, 2.03, 0.44], [2.89, 2.27, 0.5], [4.88, 6.32, 1.68], [8.6, 6.32, 1.68], [5.51, 8.61, 1.72], [7.97, 8.61, 1.73], [6.74, 3.99, 31.01], [2.89, 4.15, 31.02], [4.86, 5.39, 31.42], [8.62, 5.39, 31.42], [8.56, 10.24, 0.08], [4.92, 10.25, 0.08], [10.59, 11.46, 0.44], [6.74, 11.7, 0.5], [8.73, 15.75, 1.68], [12.44, 15.75, 1.68], [9.36, 18.04, 1.72], [11.82, 18.04, 1.73], [10.59, 13.42, 31.01], [6.74, 13.58, 31.02], [8.71, 14.82, 31.42], [12.47, 14.82, 31.42], [6.74, 2.99, 2.67], [2.89, 3.18, 2.69], [2.89, 5.58, 2.73], [6.74, 5.37, 2.77], [0.99, 2.33, 3.81], [4.79, 2.33, 3.82], [4.89, 9.41, 3.86], [8.58, 9.41, 3.88], [10.59, 8.64, 4.9], [2.89, 6.28, 4.97], [6.73, 6.22, 4.99], [6.72, 8.59, 5.08], [8.67, 3.12, 6.02], [4.81, 3.11, 6.04], [8.67, 5.47, 6.08], [4.8, 5.47, 6.1], [6.75, 2.34, 7.12], [2.88, 2.32, 7.13], [10.6, 9.41, 7.16], [6.72, 9.39, 7.28], [8.68, 8.61, 8.29], [8.67, 6.26, 8.3], [4.81, 6.25, 8.32], [4.79, 8.6, 8.38], [6.76, 3.13, 9.32], [2.87, 3.12, 9.33], [6.75, 5.5, 9.44], [2.88, 5.49, 9.44], [4.82, 2.31, 10.35], [0.95, 2.28, 10.38], [8.68, 9.4, 10.49], [4.81, 9.37, 10.65], [6.78, 6.3, 11.68], [2.86, 6.29, 11.69], [6.82, 8.66, 11.75], [10.51, 8.66, 11.77], [4.87, 3.21, 12.47], [8.68, 3.0, 12.59], [4.82, 5.52, 12.7], [8.66, 5.36, 12.73], [2.95, 2.47, 13.58], [6.68, 2.42, 13.72], [3.61, 0.11, 13.88], [6.07, 0.14, 13.92], [4.84, 5.42, 15.05], [8.67, 5.28, 15.07], [6.71, 4.02, 15.47], [2.93, 4.07, 15.46], [6.85, 8.61, 16.03], [10.48, 8.61, 16.03], [4.83, 7.38, 16.39], [8.66, 7.15, 16.45], [6.7, 3.1, 17.62], [2.96, 3.13, 17.67], [6.1, 0.8, 17.69], [3.67, 0.76, 17.79], [4.82, 6.43, 18.62], [8.66, 6.25, 18.64], [8.68, 3.85, 18.7], [4.85, 4.05, 18.73], [10.56, 7.09, 19.77], [6.77, 7.09, 19.78], [6.68, 0.0, 19.84], [2.95, -0.01, 19.9], [0.93, 0.79, 20.88], [8.66, 3.14, 20.94], [4.82, 3.19, 20.95], [4.84, 0.82, 21.04], [2.89, 6.3, 21.98], [6.74, 6.31, 22.0], [2.88, 3.95, 22.04], [6.75, 3.95, 22.06], [4.81, 7.08, 23.09], [8.68, 7.1, 23.09], [0.94, 0.01, 23.14], [4.84, 0.02, 23.25], [2.87, 0.81, 24.25], [2.88, 3.16, 24.27], [6.74, 3.18, 24.29], [6.76, 0.83, 24.35], [4.8, 6.29, 25.29], [8.68, 6.3, 25.3], [4.8, 3.93, 25.4], [8.67, 3.94, 25.41], [6.74, 7.11, 26.32], [10.59, 7.15, 26.36], [2.87, 0.02, 26.46], [6.75, 0.05, 26.61], [4.78, 3.13, 27.64], [8.7, 3.13, 27.65], [4.74, 0.76, 27.71], [1.03, 0.76, 27.73], [6.74, 6.23, 28.44], [2.89, 6.42, 28.55], [6.74, 3.91, 28.66], [2.89, 4.06, 28.68], [8.59, 6.99, 29.67], [4.89, 7.0, 29.67], [7.97, 9.28, 29.87], [5.51, 9.28, 29.88], [10.58, 12.42, 2.67], [6.74, 12.61, 2.69], [6.74, 15.01, 2.73], [10.59, 14.8, 2.77], [4.84, 11.76, 3.81], [8.64, 11.76, 3.82], [8.74, 18.84, 3.86], [12.43, 18.84, 3.88], [14.44, 18.06, 4.9], [6.74, 15.71, 4.97], [10.58, 15.65, 4.99], [10.57, 18.02, 5.08], [12.52, 12.55, 6.02], [8.65, 12.54, 6.03], [12.52, 14.9, 6.08], [8.65, 14.9, 6.1], [10.59, 11.77, 7.11], [6.73, 11.75, 7.13], [14.46, 18.84, 7.16], [10.57, 18.82, 7.28], [12.54, 18.04, 8.29], [12.52, 15.69, 8.3], [8.65, 15.68, 8.32], [8.64, 18.03, 8.38], [10.59, 12.56, 9.32], [6.72, 12.55, 9.33], [10.59, 14.93, 9.43], [6.73, 14.92, 9.45], [8.66, 11.74, 10.36], [4.81, 11.7, 10.4], [12.53, 18.83, 10.5], [8.63, 18.8, 10.64], [10.61, 15.73, 11.68], [6.7, 15.72, 11.69], [10.65, 18.09, 11.72], [14.37, 18.08, 11.77], [8.66, 12.62, 12.48], [12.46, 12.46, 12.56], [8.66, 14.94, 12.71], [12.5, 14.81, 12.72], [6.82, 11.86, 13.72], [10.49, 11.86, 13.72], [7.43, 9.57, 13.91], [9.89, 9.56, 13.92], [8.66, 14.86, 15.06], [12.48, 14.71, 15.06], [10.53, 13.45, 15.48], [6.78, 13.46, 15.48], [10.7, 18.0, 16.03], [14.35, 18.04, 16.03], [8.65, 16.81, 16.4], [12.54, 16.58, 16.45], [10.51, 12.53, 17.62], [6.81, 12.53, 17.63], [9.88, 10.24, 17.67], [7.43, 10.24, 17.68], [8.66, 15.86, 18.63], [12.52, 15.68, 18.65], [12.49, 13.28, 18.7], [8.66, 13.48, 18.73], [14.42, 16.51, 19.77], [10.61, 16.5, 19.79], [10.5, 9.44, 19.82], [6.82, 9.44, 19.84], [4.82, 10.22, 20.87], [12.51, 12.58, 20.94], [8.67, 12.63, 20.95], [8.68, 10.26, 21.04], [6.74, 15.73, 21.98], [10.59, 15.73, 22.0], [6.73, 13.38, 22.05], [10.59, 13.38, 22.06], [8.65, 16.51, 23.08], [12.53, 16.52, 23.09], [4.8, 9.44, 23.13], [8.68, 9.46, 23.24], [6.72, 10.24, 24.25], [6.73, 12.59, 24.27], [10.59, 12.6, 24.29], [10.61, 10.26, 24.35], [8.65, 15.72, 25.29], [12.53, 15.73, 25.3], [8.65, 13.36, 25.4], [12.52, 13.36, 25.41], [10.59, 16.54, 26.32], [14.44, 16.58, 26.36], [6.72, 9.45, 26.46], [10.6, 9.48, 26.62], [8.63, 12.56, 27.64], [12.55, 12.56, 27.65], [8.59, 10.19, 27.71], [4.88, 10.19, 27.73], [10.59, 15.66, 28.44], [6.74, 15.85, 28.55], [10.59, 13.34, 28.66], [6.74, 13.49, 28.68], [12.44, 16.42, 29.67], [8.74, 16.42, 29.67], [11.82, 18.71, 29.87], [9.36, 18.71, 29.88], [2.98, 1.61, 15.75]], "top_of_the_easiest_route_A": [[4.71, 0.81, 0.08], [1.07, 0.82, 0.08], [6.74, 2.03, 0.44], [2.89, 2.27, 0.5], [4.88, 6.32, 1.68], [8.6, 6.32, 1.68], [5.51, 8.61, 1.72], [7.97, 8.61, 1.73], [6.74, 3.99, 31.01], [2.89, 4.15, 31.02], [4.86, 5.39, 31.42], [8.62, 5.39, 31.42], [8.56, 10.24, 0.08], [4.92, 10.25, 0.08], [10.59, 11.46, 0.44], [6.74, 11.7, 0.5], [8.73, 15.75, 1.68], [12.44, 15.75, 1.68], [9.36, 18.04, 1.72], [11.82, 18.04, 1.73], [10.59, 13.42, 31.01], [6.74, 13.58, 31.02], [8.71, 14.82, 31.42], [12.47, 14.82, 31.42], [6.74, 2.99, 2.67], [2.89, 3.18, 2.69], [2.89, 5.58, 2.73], [6.74, 5.37, 2.77], [0.99, 2.33, 3.81], [4.79, 2.33, 3.82], [4.89, 9.41, 3.86], [8.58, 9.41, 3.88], [10.6, 8.63, 4.9], [2.89, 6.28, 4.97], [6.73, 6.22, 4.99], [6.72, 8.59, 5.08], [8.67, 3.12, 6.02], [4.81, 3.11, 6.04], [8.67, 5.47, 6.08], [4.8, 5.47, 6.09], [6.75, 2.34, 7.12], [2.88, 2.32, 7.13], [10.61, 9.41, 7.16], [6.72, 9.39, 7.28], [8.68, 8.61, 8.28], [8.67, 6.26, 8.3], [4.81, 6.24, 8.32], [4.79, 8.59, 8.38], [6.75, 3.13, 9.32], [2.87, 3.12, 9.33], [6.75, 5.49, 9.43], [2.88, 5.48, 9.44], [4.82, 2.31, 10.34], [0.96, 2.27, 10.4], [8.68, 9.4, 10.49], [4.8, 9.37, 10.64], [6.77, 6.3, 11.67], [2.86, 6.29, 11.68], [6.81, 8.66, 11.74], [10.52, 8.66, 11.77], [4.81, 3.19, 12.47], [8.66, 3.0, 12.58], [4.82, 5.51, 12.69], [8.66, 5.36, 12.72], [2.96, 2.43, 13.69], [6.66, 2.43, 13.7], [3.57, 0.14, 13.89], [6.03, 0.15, 13.9], [4.81, 5.42, 15.04], [8.67, 5.29, 15.05], [6.7, 4.04, 15.44], [2.93, 4.03, 15.44], [6.84, 8.62, 16.02], [10.48, 8.61, 16.02], [4.8, 7.4, 16.33], [8.66, 7.16, 16.43], [6.75, 3.08, 17.58], [2.95, 3.1, 17.59], [6.04, 0.81, 17.65], [3.58, 0.8, 17.66], [4.84, 6.47, 18.56], [8.66, 6.25, 18.62], [8.69, 3.86, 18.68], [4.87, 4.0, 18.61], [10.56, 7.1, 19.75], [6.77, 7.1, 19.76], [6.68, 0.08, 19.81], [2.95, 0.02, 19.81], [0.94, 0.79, 20.85], [8.68, 3.16, 20.93], [4.86, 3.14, 20.96], [4.8, 0.79, 21.02], [2.84, 6.37, 22.05], [6.73, 6.32, 21.98], [2.84, 3.92, 22.1], [6.77, 3.96, 22.06], [4.81, 7.1, 23.1], [8.66, 7.1, 23.08], [0.94, 0.02, 23.12], [4.83, 0.04, 23.24], [2.85, 0.82, 24.25], [2.9, 3.16, 24.32], [6.75, 3.18, 24.29], [6.76, 0.83, 24.35], [4.8, 6.31, 25.3], [8.67, 6.31, 25.29], [4.82, 3.94, 25.41], [8.68, 3.94, 25.41], [6.74, 7.12, 26.32], [10.58, 7.16, 26.36], [2.87, 0.03, 26.46], [6.75, 0.06, 26.61], [4.78, 3.13, 27.65], [8.7, 3.13, 27.65], [4.74, 0.77, 27.71], [1.03, 0.77, 27.73], [6.74, 6.23, 28.44], [2.89, 6.42, 28.55], [6.74, 3.92, 28.66], [2.89, 4.07, 28.68], [8.59, 7.0, 29.67], [4.89, 7.0, 29.67], [7.97, 9.28, 29.87], [5.51, 9.28, 29.88], [10.58, 12.42, 2.67], [6.74, 12.61, 2.69], [6.74, 15.01, 2.73], [10.59, 14.8, 2.77], [4.84, 11.76, 3.81], [8.64, 11.76, 3.82], [8.74, 18.84, 3.86], [12.43, 18.84, 3.88], [14.44, 18.06, 4.9], [6.74, 15.71, 4.97], [10.58, 15.65, 4.99], [10.57, 18.02, 5.08], [12.52, 12.55, 6.02], [8.66, 12.54, 6.03], [12.52, 14.9, 6.08], [8.65, 14.9, 6.09], [10.6, 11.77, 7.12], [6.73, 11.75, 7.13], [14.46, 18.84, 7.16], [10.57, 18.82, 7.28], [12.54, 18.03, 8.28], [12.52, 15.69, 8.3], [8.66, 15.68, 8.32], [8.64, 18.02, 8.38], [10.6, 12.56, 9.32], [6.72, 12.55, 9.33], [10.6, 14.92, 9.43], [6.73, 14.92, 9.44], [8.66, 11.74, 10.35], [4.81, 11.7, 10.4], [12.53, 18.82, 10.49], [8.65, 18.8, 10.64], [10.62, 15.72, 11.67], [6.71, 15.72, 11.68], [10.66, 18.09, 11.74], [14.37, 18.09, 11.76], [8.66, 12.62, 12.48], [12.51, 12.43, 12.58], [8.66, 14.94, 12.7], [12.51, 14.79, 12.71], [6.81, 11.86, 13.7], [10.51, 11.86, 13.71], [7.43, 9.57, 13.9], [9.89, 9.57, 13.91], [8.66, 14.86, 15.05], [12.5, 14.71, 15.05], [10.54, 13.46, 15.46], [6.79, 13.46, 15.46], [10.68, 18.04, 16.0], [14.32, 18.04, 16.0], [8.65, 16.82, 16.38], [12.5, 16.59, 16.41], [10.53, 12.54, 17.61], [6.82, 12.54, 17.61], [9.89, 10.24, 17.66], [7.43, 10.24, 17.66], [8.65, 15.86, 18.6], [12.48, 15.69, 18.61], [12.52, 13.28, 18.68], [8.67, 13.49, 18.72], [14.36, 16.61, 19.72], [10.59, 16.52, 19.76], [10.5, 9.45, 19.8], [6.83, 9.46, 19.82], [4.83, 10.23, 20.87], [12.49, 12.57, 20.93], [8.66, 12.64, 20.93], [8.68, 10.27, 21.03], [6.72, 15.74, 21.96], [10.56, 15.74, 21.97], [6.74, 13.39, 22.04], [10.58, 13.39, 22.05], [8.64, 16.52, 23.08], [12.45, 16.54, 23.11], [4.8, 9.46, 23.13], [8.68, 9.46, 23.23], [6.72, 10.26, 24.25], [6.74, 12.6, 24.26], [10.59, 12.61, 24.28], [10.6, 10.26, 24.34], [8.64, 15.73, 25.29], [12.52, 15.74, 25.3], [8.65, 13.37, 25.4], [12.51, 13.37, 25.42], [10.58, 16.55, 26.32], [14.44, 16.59, 26.36], [6.72, 9.46, 26.46], [10.59, 9.49, 26.61], [8.63, 12.56, 27.64], [12.54, 12.56, 27.65], [8.59, 10.2, 27.71], [4.88, 10.2, 27.73], [10.58, 15.66, 28.44], [6.74, 15.85, 28.55], [10.58, 13.34, 28.66], [6.74, 13.49, 28.68], [12.43, 16.42, 29.67], [8.74, 16.43, 29.67], [11.82, 18.71, 29.87], [9.36, 18.71, 29.88], [3.76, 5.13, 20.3]]}, "run_times": ["search for forms and paths on the learned potential PET-MAD (225 atoms): 6,317 s on 16 vCPUs (AMD EPYC 9755).", "r²SCAN relaxations of forms, paths and saddles in our DFT code, 66 runs (225 atoms): 12 to 99 s each on one H100.", "search for forms and paths on the learned potential PET-MAD, 16 runs (217 to 225 atoms): 2 to 2,367 s each on 8 vCPUs (AMD EPYC 9755).", "r²SCAN single point, with a search for lower electronic states, in our DFT code, 20 runs (217 to 225 atoms): 18 to 29 s each on one H100.", "HSE06 stresses of the perfect crystal, for its lattice, in our DFT code (2 atoms): 7 s on 16 vCPUs (AMD EPYC).", "HSE06 single point, with a search for lower electronic states, in our DFT code, 8 runs (217 to 225 atoms): 28 to 50 s each on one H100.", "r²SCAN electronic permittivity of the perfect crystal in our DFT code (2 atoms): 3 s on 16 vCPUs (AMD EPYC).", "DD-PBE0 stresses of the perfect crystal, for its lattice, in our DFT code (2 atoms): 12 s on 16 vCPUs (AMD EPYC).", "DD-PBE0 single point, with a search for lower electronic states, in our DFT code, 9 runs (216 to 225 atoms): 29 to 41 s each on one H100.", "PBEsol stresses of the perfect crystal, for its lattice, in our DFT code (2 atoms): 3 s on 16 vCPUs (AMD EPYC).", "PBEsol single point, with a search for lower electronic states, in our DFT code, in which at least one calculation stopped for want of memory, 5 runs: 427 to 1,043 s each on 8 vCPUs (AMD EPYC 9755).", "PBEsol single point, with a search for lower electronic states, in our DFT code, 8 runs (216 to 225 atoms): 13 to 20 s each on one H100.", "r²SCAN single point, with a search for lower electronic states, in our DFT code (224 atoms): 444 s on 16 vCPUs (AMD EPYC 9755).", "PBEsol single point, with a search for lower electronic states, in our DFT code (224 atoms): 611 s on 8 vCPUs (AMD EPYC 9755).", "r²SCAN band edges of the perfect crystal in our DFT code (2 atoms): 3 s on 16 vCPUs (AMD EPYC).", "HSE06 band edges of the perfect crystal in our DFT code (2 atoms): 5 s on 16 vCPUs (AMD EPYC).", "DD-PBE0 band edges of the perfect crystal in our DFT code (2 atoms): 5 s on 16 vCPUs (AMD EPYC).", "PBEsol band edges of the perfect crystal in our DFT code (2 atoms): 4 s on 16 vCPUs (AMD EPYC).", "r²SCAN relaxations of forms, paths and saddles in our DFT code, 13 runs (217 atoms): 212 to 2,163 s each on 8 vCPUs (AMD EPYC 9755).", "r²SCAN single point, with a search for lower electronic states, in our DFT code (216 atoms): 18 s on one H200.", "HSE06 single point, with a search for lower electronic states, in our DFT code (216 atoms): 28 s on one H200."]}